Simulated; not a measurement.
{"formula": "Pb(N3)Cl", "space_group": "P2_1/m", "property": "Bader charges", "method": {"name": "r²SCAN, with Bader's analysis of the density", "program": "our DFT code", "known_error": "In our tests on over 100 crystals, our DFT code's and VASP's mean charges of an element differed by 0.01 e in the median, and by about 0.3 e at most, in perchlorates, where our DFT code's match a calculation with all the electrons."}, "notes": ["Sites are numbered by element in the order of the structure's list, and are given only where an element's atoms differ by 0.05 e or more.", "A Bader charge is not an oxidation state: in a salt it's usually smaller, and in an alloy it also counts how the atoms share the space.", "Our own script averages the atoms' charges, and gives any maximum of the density on a bond between two like atoms of a non-metal or metalloid to those atoms.", "The values leave out spin–orbit coupling.", "The remaining notes are on the crystal's structure and ground state.", "r²SCAN makes azides too stable beside N₂. So an azide can seem stable though the real one would release energy by giving off N₂.", "Without spin–orbit coupling, the gap in r²SCAN of a halide of Tl or Pb is typically about 10% too narrow.", "With spin–orbit coupling a gap in r²SCAN is usually too narrow, so it needn't be nearer the real one than the gap without."], "values": {"mean_charges_e": {"Pb": 1.43, "N": -0.25, "Cl": -0.68}, "charges_of_unlike_sites_e": {"N1": -0.34, "N2": -0.21, "N3": -0.2}, "mean_basin_volumes_Å3": {"Pb": 21.9, "N": 12.5, "Cl": 26.4}}, "structure": {"cell": {"a": 5.416, "b": 4.248, "c": 7.599, "beta": 100.84}, "sites": [["Pb", "2e", 0.1668, 0.25, 0.2641], ["N", "2e", 0.1288, 0.25, 0.8777], ["N", "2e", 0.3435, 0.25, 0.8645], ["N", "2e", 0.5552, 0.25, 0.8555], ["Cl", "2e", 0.7384, 0.25, 0.4512]], "relaxed_in": "r²SCAN", "starting_structure": "a calculated one from the Open Quantum Materials Database"}, "ground_state": {"method": "r²SCAN", "program": "our DFT code", "energy_above_hull_meV_per_atom": 293, "magnetic_order": "none"}, "run_times": {"this_property": ["Our DFT code, r²SCAN single point with Bader charges (10 atoms, 240 k-points): 14 s on 4 vCPUs (AMD EPYC)."]}}